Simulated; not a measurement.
{"formula": "Mg5Au3In", "space_group": "P6_3/mcm", "property": "Mössbauer parameters", "of": {"nucleus": "197Au"}, "method": {"name": "r²SCAN", "program": "dft", "known_error": "Those of linear gold(I) were 11 to 38% too small, and those of square-planar gold(III) up to 1.9 mm/s off, most of all where the measured one is near zero."}, "notes": ["Spin–orbit coupling is left out, which can move the gradients at and beside Au and In. In our tests it moved some heavy elements' by next to nothing, and Bi's in Bi₂Se₃ by over half.", "Where the asymmetry is near 1, the signs and Vzz's axis say little.", "The line was fitted to shifts from −1.47 to +2.45 mm/s, so one outside that range may be further off."], "structure": {"cell": {"a": 8.155, "c": 5.927}, "sites": [["Mg", "4d", "1/3", "2/3", 0], ["Mg", "6g", 0.3299, 0, 0.25], ["Au", "6g", 0.6567, 0, 0.25], ["In", "2b", 0, 0, 0]], "relaxed_in": "r²SCAN", "starting_structure": "a calculated one from the Alexandria database"}, "values": {"sites": {"Au": {"isomer_shift_mm_per_s": null, "quadrupole_splitting_mm_per_s": 1.32, "Vzz_1e21_V_per_m2": 10.8, "asymmetry": 0.99}}}, "ground_state": {"method": "r²SCAN", "program": "dft", "energy_above_hull_meV_per_atom": 45, "magnetic_order": "none"}, "notes_on_the_results": {"notes": ["The parameters are for atoms at rest. Velocities are for the γ ray of 77.3 keV. The splitting has the sign of eQVzz, for the ground level's tabulated quadrupole moment Q of +547 mb (Stone, IAEA, INDC(NDS)-0833, 2021).", "At Au the isomer shift comes out as +5.56 mm/s.", "At Au, a coarser mesh of k-points changes the quadrupole splitting by 0.08 mm/s.", "At Au the asymmetry is so near 1 that the quadrupole splitting and Vzz have no sign.", "By Löwdin's projections in the DFT code, Au's d orbitals hold 9.80 electrons, and dxy + dx²−y² − (dxz + dyz)/2 − dz² is 0.00, with z along the axis of Vzz. These counts move charge from anions to cations, so they compare only between sites with like neighbours, and to about 0.03 electron. A positive imbalance makes Vzz more positive, but uneven p orbitals, which aren't counted, often outweigh it.", "The isomer shift is against a source in Pt, from the density at the nucleus by a straight line that is fitted to the measured shifts of 12 sites. It misses those by nearly a fifth of their range, so the shift isn't given as a value."]}, "run_times": {"this_property": ["r²SCAN single point with electric field gradients (18 atoms, 704 k-points): 59 s on 4 vCPUs (Intel Xeon).", "r²SCAN single point with electric field gradients on a coarser k-mesh as a check (18 atoms, 324 k-points): 64 s on 4 vCPUs (Intel Xeon).", "r²SCAN single point (18 atoms, 324 k-points): 41 s on 4 vCPUs (Intel Xeon).", "Together these used 11 vCPU-minutes."]}}